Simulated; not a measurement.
{"formula": "PdGeS3", "space_group": "C2/m", "property": "point defect", "of": {"defect": "Ge vacancy"}, "method": {"name": "r²SCAN+rVV10 supercell at one k-point, searched from several starting structures in PBEsol, corrected for its size, and set against HSE06's band edges", "program": "VASP 6.6.1, with our DFT code for the band edges and the permittivity, and pydefect 0.10.1 for the correction", "known_error": "This sort of defect wasn't checked systematically, but donors' levels deeper than 0.1 eV were 0.4 eV from measured ones on average, and anion vacancies' 0.6 eV; formation energies were 0.5 eV off for Schottky and Frenkel pairs, nearly all in halides, and a like calculation of neutral oxygen vacancies was 0.8 eV off."}, "notes": ["Charges from +4 to −4 were calculated, in a supercell of 50 atoms whose images lie 9.9 Å apart. There, at one mean-value k-point, away from Γ, VASP relaxed 61 defect structures with PBEsol, and then, with r²SCAN+rVV10, the best at each charge that the defect held. A relaxation stops, often at its first step in the second functional, once it is predicted to gain under 4 meV more in the first or 8 meV in the second, and that gain is counted. One that runs out of steps may have up to 50 meV left. The size correction (after Kumagai and Oba) uses a static permittivity of 5.9 to 11.2 by axis.", "The remaining notes are on the crystal's structure and ground state.", "The gap in r²SCAN+rVV10 is typically 20 to 30% too narrow, by our tests."], "caution": "Some of these results are doubtful; see the notes after them.", "structure": {"cell": {"a": 14.185, "b": 3.462, "c": 9.102, "beta": 106.76}, "sites": [["Pd", "4i", 0.1137, 0, 0.4724], ["Ge", "4i", 0.4145, 0, 0.1917], ["S", "4i", 0.1289, 0, 0.9679], ["S", "4i", 0.3227, 0, 0.3543], ["S", "4i", 0.4221, 0, 0.7073]], "relaxed_in": "r²SCAN+rVV10", "starting_structure": "a calculated one from the Materials Project"}, "values": {"stable_charges": null, "transition_levels": null, "formation_energy_with_fermi_level_at_valence_band_top_eV": null, "formation_energy_with_fermi_level_in_mid_gap_eV": null}, "ground_state": {"method": "r²SCAN+rVV10", "program": "our DFT code", "energy_above_hull_meV_per_atom": 0, "magnetic_order": "none"}, "notes_on_the_results": {"notes": ["The band edges are HSE06's, by our DFT code, 2.2 eV apart. Aligned by the mean electrostatic potential, HSE06's valence-band top lies 0.54 eV below r²SCAN+rVV10's, and its conduction-band bottom 0.36 eV above r²SCAN+rVV10's, whose gap is 1.32 eV with the supercell's settings. Unless it is said below, a deep level stays put while those edges move, so its depth changes by that edge's shift.", "The defect's levels aren't settled, since at a charge of +4 the whole cell rearranged. Started from the same rearrangement, the perfect supercell gains nothing that matters in PBEsol, so the rearrangement is the defect's own, and reaches too far for this cell.", "The study goes on without counting those runs of the defect, so none of the numbers below is settled. As the Fermi level rises through the gap, the defect's charge goes from +2 to +1, then 0, then −1, then −2. (+2/+1) lies 0.73 eV above the valence-band top and 1.49 eV below the conduction-band bottom. (+1/0) lies 0.81 eV above the valence-band top and 1.41 eV below the conduction-band bottom. (0/−1) lies 1.32 eV above the valence-band top and 0.90 eV below the conduction-band bottom. (−1/−2) lies 1.48 eV above the valence-band top and 0.74 eV below the conduction-band bottom.", "At a charge of −2, its 4 nearest S (at first 2.23 Å away) move by up to 0.7 Å inwards, and two S have formed a bond of 2.13 Å. At a charge of −1, with one unpaired electron and 44% of the atoms' spin on two S, its 4 nearest S (at first 2.23 Å away) move by up to 0.6 Å inwards, and two S have formed a bond of 2.11 Å. At a charge of 0, one S atom nearby moves 2.2 Å, into the empty site, and then has 3 S at 2.07 to 2.15 Å. At a charge of +1, with one unpaired electron and 59% of the atoms' spin on one S and one Pd, one S atom nearby moves 2.3 Å, into the empty site, and then has 2 S at 2.04 to 2.08 Å. At a charge of +2, one S atom nearby moves 2.2 Å, into the empty site, and then has 3 S at 2.04 to 2.17 Å.", "Formation energy, not settled: 2.55 eV with the Fermi level in mid-gap (1.00 eV at the valence-band top and 0.90 eV at the conduction-band bottom), under the conditions of growth that favour the defect most, with a chemical potential, counted from the element at 0 K, of −1.03 eV for Ge, in equilibrium with solid GeS₂ from the Materials Project and solid PdS₂ from the Materials Project. Under the conditions that favour it least, it costs 0.44 eV more.", "At a charge of −1 the defect can capture a hole from the valence-band top, which frees 1.32 eV. Its luminescence isn't settled, since its levels aren't, so these numbers are only for information. The atoms then rearrange, by 14.2 amu^½ Å in mass-weighted distance, and give 0.56 eV to phonons, so the emission peaks at 0.76 eV. Of that relaxation, 0.02 eV is the correction for the cell's size, mostly for the ions' polarisation beyond it. The motion and its forces are only those within the cell. An atom moves by 1.5 Å or more, so that distance is too long if a like site lies nearer. By the forces that set off that motion, the phonons' mean energy is 6 meV, and so the Huang–Rhys factor is 89. That makes the band 0.14 eV wide at half its height in the cold, and 0.40 eV at 300 K. The two states' parabolas cross 0.26 eV up, which is the classical barrier to capture without light. Any error in HSE06's gap passes into these energies.", "At a charge of +4 at least one starting structure didn't settle, or rearranged the whole cell, and is left out. At a charge of −2 or above, the vacancy's holes can bond the anions around it in many ways. So further starting structures brought those anions together, or moved one towards the empty site. The most promising new structures, if any, were also relaxed in r²SCAN+rVV10, and count where it finds them clearly lower. A still lower one isn't ruled out.", "At a charge of 0 and +2 it has in effect become S on Ge's site beside a vacancy of S. No barrier to that change was calculated, so a plain vacancy may persist, with other levels. Only the nearest neighbours are listed, so longer bonds may be left out."]}, "run_times": {"this_property": ["Our DFT code, r²SCAN single point, 2 runs (10 atoms): 12 s (60 k-points) and 22 s (225 k-points) on 4 vCPUs (AMD EPYC).", "Our DFT code, r²SCAN single point with band energies (10 atoms, 60 k-points, bands at 104 k-points): 7 s on 16 vCPUs (AMD EPYC).", "Our DFT code, r²SCAN single point with band energies, 3 runs (10 atoms): from 9 s (96 k-points, bands at 4 k-points) to 12 s (60 k-points, bands at 52 k-points) on 4 vCPUs (AMD EPYC), summing to 33 s.", "Our DFT code, HSE06 single point with band energies (10 atoms, 81 k-points, bands at 5 k-points): 1.8 min on 16 vCPUs (AMD EPYC).", "Our DFT code, r²SCAN DFPT Γ-point phonons, permittivity and Born charges with their ground state (10 atoms, 81 k-points, 192-point k-mesh for the density and further k-points of its own for the field's response): 65 s on 16 vCPUs (AMD EPYC).", "pydefect, finite-size charge corrections, 64 runs: 1 to 4 s each on 4 vCPUs, summing to 2.6 min.", "Its runs, timed or not, include those on the perfect crystal, and any on an element, but not those behind its hull of competing phases."]}}